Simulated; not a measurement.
{"series": "Fluorite oxides with 1 uncompensated anion vacancy, in a cell of 32 formula units, as a (001) film at -2% strain", "what_changes": "the host", "about": "These values are gathered from the members' own records, and the series may have further members that aren't given here. A pair of members is compared in the methods that have both. The methods disagree on it if two put it in opposite orders, each by more than any stated margin, and it's otherwise too close to tell if one is within that margin. Signs are counted likewise. A percentage is null where the mean size is within the margin. Agreement between methods doesn't show that they're right.", "quantities": [{"quantity": "the monoclinic (P2₁/c) phase's energy over that of the polar phase in the film's named orientation, in meV per formula unit", "methods_and_checks": ["DFT, from structures that the learned potential PET-MAD proposed. Each semilocal functional has its own relaxations, and any other method is a single point on those of r²SCAN+rVV10. A film is a bulk cell, strained from its own composition's stress-free polar phase. This phase takes its lowest orientation on that plane in r²SCAN+rVV10, while the polar one that it's set against isn't turned. The other methods mostly keep that orientation, which needn't be their lowest. The nearest checks against measurements follow, for r²SCAN+rVV10. The tetragonal phase's energy over the monoclinic's at 0 K, against the heats of that change in hot HfO2 and ZrO2: 28% too high on 2 values (mark 30%); the change is 98% off. This missed our marks. Whether the dopants with which one lab found a high remanent polarisation (Y, La, Sr, Ba, Nd, Sm and Er) favour polar over monoclinic HfO2, at 6.25%, more than those with a low one (Al, Ga, In, Mg, Co and Ni): 42 of 42 pairs go the right way. This met our marks. The order within either group wasn't tested. Which way HfO2's phases move with more Y, Sr, Ba, Mg or Ce, against experiment: 5 of 6 go the right way. This met our marks. The wrong one is Mg's."], "members": [{"member": "Hf0.5Zr0.5O2", "r²SCAN+rVV10": -25.0, "r²SCAN": -40.4, "PBEsol": -40.4, "LDA": -28.1, "HSE06": -46.4}, {"member": "HfO2", "r²SCAN+rVV10": -30.7, "r²SCAN": -46.8, "PBEsol": -45.9, "LDA": -34.8, "HSE06": -50.7}, {"member": "ZrO2", "r²SCAN+rVV10": -20.8, "r²SCAN": -35.5, "PBEsol": -36.4, "LDA": -23.0, "HSE06": -43.3}], "agreement": {"margin": 2.0, "all methods": {"on_each_member's_sign": {"agree": 3, "disagree": 0}, "on_each_pair's_order": {"agree": 3, "disagree": 0}}, "r²SCAN against r²SCAN+rVV10": {"on_each_member's_sign": {"agree": 3, "disagree": 0}, "on_each_pair's_order": {"agree": 3, "disagree": 0}, "mean_difference": -15.4, "mean_absolute_difference_as_percent_of_the_mean_size": 60.4, "mean_absolute_difference_in_changes_between_members_as_percent_of_their_mean_size": 14.1}, "PBEsol against r²SCAN+rVV10": {"on_each_member's_sign": {"agree": 3, "disagree": 0}, "on_each_pair's_order": {"agree": 3, "disagree": 0}, "mean_difference": -15.4, "mean_absolute_difference_as_percent_of_the_mean_size": 60.4, "mean_absolute_difference_in_changes_between_members_as_percent_of_their_mean_size": 4.0}, "LDA against r²SCAN+rVV10": {"on_each_member's_sign": {"agree": 3, "disagree": 0}, "on_each_pair's_order": {"agree": 3, "disagree": 0}, "mean_difference": -3.13, "mean_absolute_difference_as_percent_of_the_mean_size": 12.3, "mean_absolute_difference_in_changes_between_members_as_percent_of_their_mean_size": 19.2}, "HSE06 against r²SCAN+rVV10": {"on_each_member's_sign": {"agree": 3, "disagree": 0}, "on_each_pair's_order": {"agree": 3, "disagree": 0}, "mean_difference": -21.3, "mean_absolute_difference_as_percent_of_the_mean_size": 83.5, "mean_absolute_difference_in_changes_between_members_as_percent_of_their_mean_size": 25.3}}}, {"quantity": "the tetragonal (P4₂/nmc) phase's energy over that of the polar phase in the film's named orientation, in meV per formula unit", "methods_and_checks": ["DFT, from structures that the learned potential PET-MAD proposed. Each semilocal functional has its own relaxations, and any other method is a single point on those of r²SCAN+rVV10. A film is a bulk cell, strained from its own composition's stress-free polar phase. This phase takes its lowest orientation on that plane in r²SCAN+rVV10, while the polar one that it's set against isn't turned. The other methods mostly keep that orientation, which needn't be their lowest. The nearest checks against measurements follow, for r²SCAN+rVV10. The tetragonal phase's energy over the monoclinic's at 0 K, against the heats of that change in hot HfO2 and ZrO2: 28% too high on 2 values (mark 30%); the change is 98% off. This missed our marks. Whether the dopants with which one lab found a high remanent polarisation (Y, La, Sr, Ba, Nd, Sm and Er) favour polar over monoclinic HfO2, at 6.25%, more than those with a low one (Al, Ga, In, Mg, Co and Ni): 42 of 42 pairs go the right way. This met our marks. The order within either group wasn't tested. Which way HfO2's phases move with more Y, Sr, Ba, Mg or Ce, against experiment: 5 of 6 go the right way. This met our marks. The wrong one is Mg's."], "members": [{"member": "Hf0.5Zr0.5O2", "r²SCAN+rVV10": 42.6, "r²SCAN": 45.4, "PBEsol": 39.5, "LDA": 26.7, "HSE06": 39.6}, {"member": "HfO2", "r²SCAN+rVV10": 70.5, "r²SCAN": 72.0, "PBEsol": 65.1, "LDA": 57.2, "HSE06": 57.8}, {"member": "ZrO2", "r²SCAN+rVV10": 13.3, "r²SCAN": 18.3, "PBEsol": 11.8, "LDA": -7.9, "HSE06": 17.7}], "agreement": {"margin": 2.0, "all methods": {"on_each_member's_sign": {"agree": 2, "disagree": 1}, "on_each_pair's_order": {"agree": 3, "disagree": 0}}, "r²SCAN against r²SCAN+rVV10": {"on_each_member's_sign": {"agree": 3, "disagree": 0}, "on_each_pair's_order": {"agree": 3, "disagree": 0}, "mean_difference": 3.1, "mean_absolute_difference_as_percent_of_the_mean_size": 7.4, "mean_absolute_difference_in_changes_between_members_as_percent_of_their_mean_size": 6.1}, "PBEsol against r²SCAN+rVV10": {"on_each_member's_sign": {"agree": 3, "disagree": 0}, "on_each_pair's_order": {"agree": 3, "disagree": 0}, "mean_difference": -3.33, "mean_absolute_difference_as_percent_of_the_mean_size": 7.9, "mean_absolute_difference_in_changes_between_members_as_percent_of_their_mean_size": 6.8}, "LDA against r²SCAN+rVV10": {"on_each_member's_sign": {"agree": 2, "disagree": 1}, "on_each_pair's_order": {"agree": 3, "disagree": 0}, "mean_difference": -16.8, "mean_absolute_difference_as_percent_of_the_mean_size": 39.9, "mean_absolute_difference_in_changes_between_members_as_percent_of_their_mean_size": 13.8}, "HSE06 against r²SCAN+rVV10": {"on_each_member's_sign": {"agree": 3, "disagree": 0}, "on_each_pair's_order": {"agree": 3, "disagree": 0}, "mean_difference": -3.77, "mean_absolute_difference_as_percent_of_the_mean_size": 15.9, "mean_absolute_difference_in_changes_between_members_as_percent_of_their_mean_size": 29.9}}}, {"quantity": "the best-oriented polar phase's energy over that of the polar phase in the film's named orientation, in meV per formula unit", "methods_and_checks": ["DFT, from structures that the learned potential PET-MAD proposed. Each semilocal functional has its own relaxations, and any other method is a single point on those of r²SCAN+rVV10. A film is a bulk cell, strained from its own composition's stress-free polar phase. This phase takes its lowest orientation on that plane in r²SCAN+rVV10, while the polar one that it's set against isn't turned. The other methods mostly keep that orientation, which needn't be their lowest. The nearest checks against measurements follow, for r²SCAN+rVV10. The tetragonal phase's energy over the monoclinic's at 0 K, against the heats of that change in hot HfO2 and ZrO2: 28% too high on 2 values (mark 30%); the change is 98% off. This missed our marks. Whether the dopants with which one lab found a high remanent polarisation (Y, La, Sr, Ba, Nd, Sm and Er) favour polar over monoclinic HfO2, at 6.25%, more than those with a low one (Al, Ga, In, Mg, Co and Ni): 42 of 42 pairs go the right way. This met our marks. The order within either group wasn't tested. Which way HfO2's phases move with more Y, Sr, Ba, Mg or Ce, against experiment: 5 of 6 go the right way. This met our marks. The wrong one is Mg's."], "members": [{"member": "Hf0.5Zr0.5O2", "r²SCAN+rVV10": -22.1, "r²SCAN": -21.4, "PBEsol": -21.3, "LDA": -22.6, "HSE06": -25.6}, {"member": "HfO2", "r²SCAN+rVV10": -22.5, "r²SCAN": -21.9, "PBEsol": -21.6, "LDA": -22.6, "HSE06": -33.4}, {"member": "ZrO2", "r²SCAN+rVV10": -21.6, "r²SCAN": -20.9, "PBEsol": -21.1, "LDA": -22.6, "HSE06": -18.1}], "agreement": {"margin": 2.0, "all methods": {"on_each_member's_sign": {"agree": 3, "disagree": 0}, "on_each_pair's_order": {"agree": 0, "disagree": 0, "too_close_to_tell": 3}}, "r²SCAN against r²SCAN+rVV10": {"on_each_member's_sign": {"agree": 3, "disagree": 0}, "on_each_pair's_order": {"agree": 0, "disagree": 0, "too_close_to_tell": 3}, "mean_difference": 0.667, "mean_absolute_difference_as_percent_of_the_mean_size": 3.0, "mean_absolute_difference_in_changes_between_members_as_percent_of_their_mean_size": null}, "PBEsol against r²SCAN+rVV10": {"on_each_member's_sign": {"agree": 3, "disagree": 0}, "on_each_pair's_order": {"agree": 0, "disagree": 0, "too_close_to_tell": 3}, "mean_difference": 0.733, "mean_absolute_difference_as_percent_of_the_mean_size": 3.3, "mean_absolute_difference_in_changes_between_members_as_percent_of_their_mean_size": null}, "LDA against r²SCAN+rVV10": {"on_each_member's_sign": {"agree": 3, "disagree": 0}, "on_each_pair's_order": {"agree": 0, "disagree": 0, "too_close_to_tell": 3}, "mean_difference": -0.533, "mean_absolute_difference_as_percent_of_the_mean_size": 2.4, "mean_absolute_difference_in_changes_between_members_as_percent_of_their_mean_size": null}, "HSE06 against r²SCAN+rVV10": {"on_each_member's_sign": {"agree": 3, "disagree": 0}, "on_each_pair's_order": {"agree": 0, "disagree": 0, "too_close_to_tell": 3}, "mean_difference": -3.63, "mean_absolute_difference_as_percent_of_the_mean_size": 27.0, "mean_absolute_difference_in_changes_between_members_as_percent_of_their_mean_size": null}}}, {"quantity": "the polar phase's gap, in eV", "methods_and_checks": ["DFT, from structures that the learned potential PET-MAD proposed. Each semilocal functional has its own relaxations, and any other method is a single point on those of r²SCAN+rVV10. A film is a bulk cell, strained from its own composition's stress-free polar phase. The gap counts a defect's level. The nearest checks against measurements follow. The HSE06 gap, against a film of Hf0.5Zr0.5O2: 6% too high on 1 value (mark 10%). This met our marks."], "members": [{"member": "Hf0.5Zr0.5O2", "r²SCAN+rVV10": 1.84, "r²SCAN": 1.82, "PBEsol": 1.48, "LDA": 1.44, "HSE06": 2.49}, {"member": "HfO2", "r²SCAN+rVV10": 2.17, "r²SCAN": 2.16, "PBEsol": 1.79, "LDA": 1.73, "HSE06": 2.84}, {"member": "ZrO2", "r²SCAN+rVV10": 1.76, "r²SCAN": 1.74, "PBEsol": 1.41, "LDA": 1.37, "HSE06": 2.39}], "agreement": {"margin": 0.03, "all methods": {"on_each_member's_sign": {"agree": 3, "disagree": 0}, "on_each_pair's_order": {"agree": 3, "disagree": 0}}, "r²SCAN against r²SCAN+rVV10": {"on_each_member's_sign": {"agree": 3, "disagree": 0}, "on_each_pair's_order": {"agree": 3, "disagree": 0}, "mean_difference": -0.0167, "mean_absolute_difference_as_percent_of_the_mean_size": 0.9, "mean_absolute_difference_in_changes_between_members_as_percent_of_their_mean_size": 2.4}, "PBEsol against r²SCAN+rVV10": {"on_each_member's_sign": {"agree": 3, "disagree": 0}, "on_each_pair's_order": {"agree": 3, "disagree": 0}, "mean_difference": -0.363, "mean_absolute_difference_as_percent_of_the_mean_size": 18.9, "mean_absolute_difference_in_changes_between_members_as_percent_of_their_mean_size": 7.3}, "LDA against r²SCAN+rVV10": {"on_each_member's_sign": {"agree": 3, "disagree": 0}, "on_each_pair's_order": {"agree": 3, "disagree": 0}, "mean_difference": -0.41, "mean_absolute_difference_as_percent_of_the_mean_size": 21.3, "mean_absolute_difference_in_changes_between_members_as_percent_of_their_mean_size": 12.2}, "HSE06 against r²SCAN+rVV10": {"on_each_member's_sign": {"agree": 3, "disagree": 0}, "on_each_pair's_order": {"agree": 3, "disagree": 0}, "mean_difference": 0.65, "mean_absolute_difference_as_percent_of_the_mean_size": 33.8, "mean_absolute_difference_in_changes_between_members_as_percent_of_their_mean_size": 9.8}}}, {"quantity": "the barrier to uniform reversal by the tetragonal structure, in meV per formula unit", "methods_and_checks": ["DFT, from structures that the learned potential PET-MAD proposed. Each semilocal functional has its own relaxations, and any other method is a single point on those of r²SCAN+rVV10. A film is a bulk cell, strained from its own composition's stress-free polar phase. A barrier is its top over the starting state, so it leaves out the larger climb from any lower structure on the way. Barriers have no measured values. The nearest checks against measurements follow, for r²SCAN+rVV10. The steepest slope of a uniform reversal's energy against its polarisation, on the route where it's least, against the coercive fields along c of (111) HfO2 films with Ce, Y or Zr: 7.7 times as large on 5 values (mark 50%). This missed our marks. Films switch by nuclei and moving walls."], "members": [{"member": "Hf0.5Zr0.5O2", "r²SCAN+rVV10": 63.1, "r²SCAN": 61.9, "PBEsol": 58.7, "LDA": 54.6, "HSE06": 57.6}, {"member": "HfO2", "r²SCAN+rVV10": 86.3, "r²SCAN": 85.2, "PBEsol": 79.5, "LDA": 77.2, "HSE06": 77.9}, {"member": "ZrO2", "r²SCAN+rVV10": 43.6, "r²SCAN": 42.2, "PBEsol": 41.2, "LDA": 36.8, "HSE06": 39.6}], "agreement": {"margin": 2.0, "all methods": {"on_each_member's_sign": {"agree": 3, "disagree": 0}, "on_each_pair's_order": {"agree": 3, "disagree": 0}}, "r²SCAN against r²SCAN+rVV10": {"on_each_member's_sign": {"agree": 3, "disagree": 0}, "on_each_pair's_order": {"agree": 3, "disagree": 0}, "mean_difference": -1.23, "mean_absolute_difference_as_percent_of_the_mean_size": 1.9, "mean_absolute_difference_in_changes_between_members_as_percent_of_their_mean_size": 0.7}, "PBEsol against r²SCAN+rVV10": {"on_each_member's_sign": {"agree": 3, "disagree": 0}, "on_each_pair's_order": {"agree": 3, "disagree": 0}, "mean_difference": -4.53, "mean_absolute_difference_as_percent_of_the_mean_size": 7.0, "mean_absolute_difference_in_changes_between_members_as_percent_of_their_mean_size": 10.3}, "LDA against r²SCAN+rVV10": {"on_each_member's_sign": {"agree": 3, "disagree": 0}, "on_each_pair's_order": {"agree": 3, "disagree": 0}, "mean_difference": -8.13, "mean_absolute_difference_as_percent_of_the_mean_size": 12.6, "mean_absolute_difference_in_changes_between_members_as_percent_of_their_mean_size": 5.4}, "HSE06 against r²SCAN+rVV10": {"on_each_member's_sign": {"agree": 3, "disagree": 0}, "on_each_pair's_order": {"agree": 3, "disagree": 0}, "mean_difference": -5.97, "mean_absolute_difference_as_percent_of_the_mean_size": 9.3, "mean_absolute_difference_in_changes_between_members_as_percent_of_their_mean_size": 10.3}}}, {"quantity": "the barrier to uniform reversal across the cation planes, in meV per formula unit", "methods_and_checks": ["DFT, from structures that the learned potential PET-MAD proposed. Each semilocal functional has its own relaxations, and any other method is a single point on those of r²SCAN+rVV10. A film is a bulk cell, strained from its own composition's stress-free polar phase. A barrier is its top over the starting state, so it leaves out the larger climb from any lower structure on the way. Barriers have no measured values. The nearest checks against measurements follow, for r²SCAN+rVV10. The steepest slope of a uniform reversal's energy against its polarisation, on the route where it's least, against the coercive fields along c of (111) HfO2 films with Ce, Y or Zr: 7.7 times as large on 5 values (mark 50%). This missed our marks. Films switch by nuclei and moving walls."], "members": [{"member": "Hf0.5Zr0.5O2", "r²SCAN+rVV10": 123.2, "r²SCAN": 135.3, "PBEsol": 123.5, "LDA": 120.9, "HSE06": 149.1}, {"member": "HfO2", "r²SCAN+rVV10": 138.5, "r²SCAN": 150.8, "PBEsol": 137.2, "LDA": 134.7, "HSE06": 159.6}, {"member": "ZrO2", "r²SCAN+rVV10": 107.0, "r²SCAN": 119.2, "PBEsol": 108.8, "LDA": 106.4, "HSE06": 137.2}], "agreement": {"margin": 2.0, "all methods": {"on_each_member's_sign": {"agree": 3, "disagree": 0}, "on_each_pair's_order": {"agree": 3, "disagree": 0}}, "r²SCAN against r²SCAN+rVV10": {"on_each_member's_sign": {"agree": 3, "disagree": 0}, "on_each_pair's_order": {"agree": 3, "disagree": 0}, "mean_difference": 12.2, "mean_absolute_difference_as_percent_of_the_mean_size": 9.9, "mean_absolute_difference_in_changes_between_members_as_percent_of_their_mean_size": 0.6}, "PBEsol against r²SCAN+rVV10": {"on_each_member's_sign": {"agree": 3, "disagree": 0}, "on_each_pair's_order": {"agree": 3, "disagree": 0}, "mean_difference": 0.267, "mean_absolute_difference_as_percent_of_the_mean_size": 0.9, "mean_absolute_difference_in_changes_between_members_as_percent_of_their_mean_size": 9.8}, "LDA against r²SCAN+rVV10": {"on_each_member's_sign": {"agree": 3, "disagree": 0}, "on_each_pair's_order": {"agree": 3, "disagree": 0}, "mean_difference": -2.23, "mean_absolute_difference_as_percent_of_the_mean_size": 1.8, "mean_absolute_difference_in_changes_between_members_as_percent_of_their_mean_size": 10.2}, "HSE06 against r²SCAN+rVV10": {"on_each_member's_sign": {"agree": 3, "disagree": 0}, "on_each_pair's_order": {"agree": 3, "disagree": 0}, "mean_difference": 25.7, "mean_absolute_difference_as_percent_of_the_mean_size": 20.9, "mean_absolute_difference_in_changes_between_members_as_percent_of_their_mean_size": 28.9}}}, {"quantity": "the barrier on the lowest free path found, in meV per formula unit", "methods_and_checks": ["DFT, from structures that the learned potential PET-MAD proposed. Each semilocal functional has its own relaxations, and any other method is a single point on those of r²SCAN+rVV10. A film is a bulk cell, strained from its own composition's stress-free polar phase. A barrier is its top over the starting state, so it leaves out the larger climb from any lower structure on the way. On a free path the rows of atoms needn't reverse in step, so its barrier depends on the cell's size. The main method is r²SCAN+rVV10. The other methods have only the saddle that is highest in the main one. Barriers have no measured values. The nearest checks against measurements follow, for r²SCAN+rVV10. The steepest slope of a uniform reversal's energy against its polarisation, on the route where it's least, against the coercive fields along c of (111) HfO2 films with Ce, Y or Zr: 7.7 times as large on 5 values (mark 50%). This missed our marks. Films switch by nuclei and moving walls."], "members": [{"member": "Hf0.5Zr0.5O2", "note": "Its own record lists a doubt. In PBEsol no saddle was found near the free path's top, so it has no value there. In PET-MAD the free path passes through a structure 44 meV per formula unit below both polar states. The barrier that is given counts from the start, and the climb out of that structure is larger.", "r²SCAN+rVV10": 32.1, "r²SCAN": 32.1, "LDA": 32.7, "HSE06": 35.1}, {"member": "HfO2", "r²SCAN+rVV10": 34.3, "r²SCAN": 34.0, "PBEsol": 31.6, "LDA": 34.7, "HSE06": 36.2}, {"member": "ZrO2", "note": "Its own record lists a doubt. In PET-MAD the free path passes through a structure 31 meV per formula unit below both polar states. The barrier that is given counts from the start, and the climb out of that structure is larger.", "r²SCAN+rVV10": 27.7, "r²SCAN": 28.7, "PBEsol": 26.1, "LDA": 28.9, "HSE06": 32.5}], "agreement": {"margin": 2.0, "all methods": {"on_each_member's_sign": {"agree": 3, "disagree": 0}, "on_each_pair's_order": {"agree": 2, "disagree": 0, "too_close_to_tell": 1}}, "r²SCAN against r²SCAN+rVV10": {"on_each_member's_sign": {"agree": 3, "disagree": 0}, "on_each_pair's_order": {"agree": 2, "disagree": 0, "too_close_to_tell": 1}, "mean_difference": 0.233, "mean_absolute_difference_as_percent_of_the_mean_size": 1.4, "mean_absolute_difference_in_changes_between_members_as_percent_of_their_mean_size": 19.7}, "LDA against r²SCAN+rVV10": {"on_each_member's_sign": {"agree": 3, "disagree": 0}, "on_each_pair's_order": {"agree": 2, "disagree": 0, "too_close_to_tell": 1}, "mean_difference": 0.733, "mean_absolute_difference_as_percent_of_the_mean_size": 2.3, "mean_absolute_difference_in_changes_between_members_as_percent_of_their_mean_size": 12.1}, "HSE06 against r²SCAN+rVV10": {"on_each_member's_sign": {"agree": 3, "disagree": 0}, "on_each_pair's_order": {"agree": 2, "disagree": 0, "too_close_to_tell": 1}, "mean_difference": 3.23, "mean_absolute_difference_as_percent_of_the_mean_size": 10.3, "mean_absolute_difference_in_changes_between_members_as_percent_of_their_mean_size": 43.9}, "PBEsol against r²SCAN+rVV10": {"on_each_member's_sign": {"agree": 2, "disagree": 0}, "on_each_pair's_order": {"agree": 1, "disagree": 0}, "mean_difference": -2.15, "mean_absolute_difference_as_percent_of_the_mean_size": 6.9, "mean_absolute_difference_in_changes_between_members_as_percent_of_their_mean_size": 16.7}}}, {"quantity": "the polarisation that reverses by the tetragonal structure, in μC/cm²", "methods_and_checks": ["DFT, from structures that the learned potential PET-MAD proposed. Each semilocal functional has its own relaxations, and any other method is a single point on those of r²SCAN+rVV10. A film is a bulk cell, strained from its own composition's stress-free polar phase. The nearest checks against measurements follow, for r²SCAN+rVV10. The polarisation by the tetragonal route, against spontaneous ones inferred from Y-doped HfO2 films: 12% off on 3 values (mark 20%). This met our marks. That polarisation, against √3 times the remanent one of (111) HfO2 films with Ce, Y or Zr: 2.1 times as large on 5 values (mark 20%); the changes are 46% off; 2 of 2 go the right way. This missed our marks. A remanent value counts only the part of a film that is polar and switches."], "members": [{"member": "Hf0.5Zr0.5O2", "r²SCAN+rVV10": 60.9, "r²SCAN": 59.3, "PBEsol": 61.2, "LDA": 62.8}, {"member": "HfO2", "r²SCAN+rVV10": 60.6, "r²SCAN": 59.0, "PBEsol": 60.8, "LDA": 62.7}, {"member": "ZrO2", "r²SCAN+rVV10": 61.2, "r²SCAN": 59.5, "PBEsol": 61.6, "LDA": 62.7}], "agreement": {"margin": 0.3, "all methods": {"on_each_member's_sign": {"agree": 3, "disagree": 0}, "on_each_pair's_order": {"agree": 0, "disagree": 0, "too_close_to_tell": 3}}, "r²SCAN against r²SCAN+rVV10": {"on_each_member's_sign": {"agree": 3, "disagree": 0}, "on_each_pair's_order": {"agree": 1, "disagree": 0, "too_close_to_tell": 2}, "mean_difference": -1.63, "mean_absolute_difference_as_percent_of_the_mean_size": 2.7, "mean_absolute_difference_in_changes_between_members_as_percent_of_their_mean_size": 16.7}, "PBEsol against r²SCAN+rVV10": {"on_each_member's_sign": {"agree": 3, "disagree": 0}, "on_each_pair's_order": {"agree": 1, "disagree": 0, "too_close_to_tell": 2}, "mean_difference": 0.3, "mean_absolute_difference_as_percent_of_the_mean_size": 0.5, "mean_absolute_difference_in_changes_between_members_as_percent_of_their_mean_size": 33.3}, "LDA against r²SCAN+rVV10": {"on_each_member's_sign": {"agree": 3, "disagree": 0}, "on_each_pair's_order": {"agree": 0, "disagree": 0, "too_close_to_tell": 3}, "mean_difference": 1.83, "mean_absolute_difference_as_percent_of_the_mean_size": 3.0, "mean_absolute_difference_in_changes_between_members_as_percent_of_their_mean_size": 100.0}}}, {"quantity": "the polarisation that reverses across the cation planes, in μC/cm²", "methods_and_checks": ["DFT, from structures that the learned potential PET-MAD proposed. Each semilocal functional has its own relaxations, and any other method is a single point on those of r²SCAN+rVV10. A film is a bulk cell, strained from its own composition's stress-free polar phase. The nearest checks against measurements follow, for r²SCAN+rVV10. The polarisation by the tetragonal route, against spontaneous ones inferred from Y-doped HfO2 films: 12% off on 3 values (mark 20%). This met our marks. That polarisation, against √3 times the remanent one of (111) HfO2 films with Ce, Y or Zr: 2.1 times as large on 5 values (mark 20%); the changes are 46% off; 2 of 2 go the right way. This missed our marks. A remanent value counts only the part of a film that is polar and switches."], "members": [{"member": "Hf0.5Zr0.5O2", "r²SCAN+rVV10": 65.3, "r²SCAN": 66.2, "PBEsol": 65.3, "LDA": 65.8}, {"member": "HfO2", "r²SCAN+rVV10": 66.6, "r²SCAN": 67.5, "PBEsol": 66.4, "LDA": 66.6}, {"member": "ZrO2", "r²SCAN+rVV10": 63.9, "r²SCAN": 65.0, "PBEsol": 64.1, "LDA": 64.9}], "agreement": {"margin": 0.3, "all methods": {"on_each_member's_sign": {"agree": 3, "disagree": 0}, "on_each_pair's_order": {"agree": 3, "disagree": 0}}, "r²SCAN against r²SCAN+rVV10": {"on_each_member's_sign": {"agree": 3, "disagree": 0}, "on_each_pair's_order": {"agree": 3, "disagree": 0}, "mean_difference": 0.967, "mean_absolute_difference_as_percent_of_the_mean_size": 1.5, "mean_absolute_difference_in_changes_between_members_as_percent_of_their_mean_size": 7.4}, "PBEsol against r²SCAN+rVV10": {"on_each_member's_sign": {"agree": 3, "disagree": 0}, "on_each_pair's_order": {"agree": 3, "disagree": 0}, "mean_difference": 0.0, "mean_absolute_difference_as_percent_of_the_mean_size": 0.2, "mean_absolute_difference_in_changes_between_members_as_percent_of_their_mean_size": 14.8}, "LDA against r²SCAN+rVV10": {"on_each_member's_sign": {"agree": 3, "disagree": 0}, "on_each_pair's_order": {"agree": 3, "disagree": 0}, "mean_difference": 0.5, "mean_absolute_difference_as_percent_of_the_mean_size": 0.8, "mean_absolute_difference_in_changes_between_members_as_percent_of_their_mean_size": 37.0}}}]}